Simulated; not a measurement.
{"formula": "Ge2P2S6", "space_group": "P2_1/c", "property": "band gap under pressure", "method": {"name": "r²SCAN, from cells of slightly less and more volume with the shape and atoms relaxed, at 0 K", "program": "dft", "known_error": "In our tests of r²SCAN on nine mostly stiff crystals without moments, the gap's dE/d ln V was on average 1.0 eV from the measured one and its dE/dP 7 meV per GPa, though a soft crystal's error per GPa can be many times that."}, "notes": ["The remaining notes are on the crystal's structure and ground state.", "The gap in r²SCAN is typically 20 to 30% too narrow, by our tests."], "structure": {"cell": {"a": 6.346, "b": 7.65, "c": 11.441, "beta": 123.63}, "sites": [["Ge", "4e", 0.2522, 0.1827, 0.2061], ["P", "4e", 0.3734, 0.6021, 0.4231], ["S", "4e", 0.1416, 0.0094, 0.732], ["S", "4e", 0.1818, 0.6905, 0.5076], ["S", "4e", 0.4017, 0.2006, 0.5665]], "relaxed_in": "r²SCAN", "starting_structure": "a guess, made by putting other elements into another crystal's structure, and relaxing or resizing it with learned potentials"}, "values": {"gap_slope_with_pressure_meV_per_GPa": -189, "gap_slope_with_log_volume_eV": 3.24, "least_direct_gap_slope_with_log_volume_eV": 3.24, "hydrostatic_bulk_modulus_GPa": 17.2}, "ground_state": {"method": "r²SCAN", "program": "dft", "energy_above_hull_meV_per_atom": 46, "band_gap_eV": 2.27, "magnetic_order": "none"}, "notes_on_the_results": {"notes": ["With 2% less and more volume (steps of 0.02 in ln V), and the shape and atoms relaxed, the pressure changes by +0.37 and −0.32 GPa, which is a bulk modulus of 17.2 GPa. Each 1% of volume changes a by 0.07%, b by 0.68% and c by 0.23%, and the angles too.", "The r²SCAN gap changes by −64 meV when squeezed and by +65 meV when stretched, so dE/d ln V is 3.24 eV and dE/dP is −188.8 meV per GPa.", "The gap stays direct, so the least direct gap has nearly the same slope.", "The remaining notes are on the crystal's structure and ground state.", "Another structure of this formula, one built by analogy with a form of SnPS₃, in space group Pc, whose strongest bonds, judged by their lengths, form layers, lies 19 meV per atom below the crystal."]}, "run_times": {"this_property": ["r²SCAN relaxation in a fixed cell, 9 runs (20 atoms, 80 k-points): from 10 s (4 steps) to 30 s (7 steps) on 16 vCPUs (AMD EPYC), summing to 3.1 min.", "r²SCAN single point with band energies, 3 runs (20 atoms, 24 k-points): from 10 s (bands at 63 k-points) to 13 s (bands at 57 k-points) on 16 vCPUs (AMD EPYC), summing to 35 s.", "Together these used 59 vCPU-minutes."]}}